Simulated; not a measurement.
{"formula": "C3H5N9O3", "space_group": "P2_1", "property": "refractive index and optical absorption", "method": {"name": "r²SCAN+rVV10 by independent particles, moved to HSE06's gap, without excitons, local fields, phonons or spin–orbit coupling", "program": "dft", "known_error": "In our tests on three crystals of molecules or rare-gas atoms the refractive index was 6 to 9% too high, partly because their relaxed cells are denser than the measured ones."}, "notes": ["Local fields, which are strong in a molecule or a molecular ion, would lower the index most along its bonds, and can halve the birefringence, though they hardly changed a carbonate's.", "The onsets rest on HSE06's gap, which is too narrow in such crystals, and leave out excitons, which lower a real edge and so take back much of that error, or reverse it. In our two tests, that gap lay 0.3 and 0.4 eV above the measured edge of absorption.", "Coordinates of k are in the reciprocal axes of the conventional cell.", "The remaining notes are on the crystal's structure and ground state.", "In a crystal of molecules, the gap in r²SCAN+rVV10 was typically 35 to 45% narrower than by G₀W₀ in our tests."], "values": {"refractive_index_at_long_wavelengths": 1.73, "electronic_permittivity": 2.98, "refractive_index_at_589_nm": 1.76, "refractive_index_at_589_nm_by_polarisation": {"at 27° from a": 1.67, "at 15° from c": 1.78, "along b": 1.82}, "birefringence_at_long_wavelengths": 0.147, "birefringence_at_589_nm": 0.156, "abbe_number": 33, "onset_of_direct_absorption_at_1_per_μm_eV": 4.77, "onset_above_band_gap_eV": 0.01, "onset_of_direct_absorption_at_10_per_μm_eV": 4.92, "direct_absorption_at_589_nm_per_μm": 0, "efficiency_of_an_ideal_solar_cell_0.5_μm_thick_by_direct_absorption_percent": 0.0}, "structure": {"cell": {"a": 6.232, "b": 4.868, "c": 12.835, "beta": 101.87}, "sites": [["C", "2a", 0.1464, 0, 0.2187], ["C", "2a", 0.2299, 0.2518, 0.4744], ["C", "2a", 0.3503, 0.0016, 0.176], ["H", "2a", 0.0128, 0.882, 0.9814], ["H", "2a", 0.0143, 0.1023, 0.1635], ["H", "2a", 0.0962, 0.791, 0.2324], ["H", "2a", 0.1473, 0.0948, 0.9295], ["H", "2a", 0.4267, 0.568, 0.1556], ["O", "2a", 0.0081, 0.0673, 0.9508], ["O", "2a", 0.2455, 0.4279, 0.6394], ["O", "2a", 0.4324, 0.0579, 0.6241], ["N", "2a", 0.0589, 0.3835, 0.3248], ["N", "2a", 0.0975, 0.4491, 0.4253], ["N", "2a", 0.1694, 0.1515, 0.3182], ["N", "2a", 0.2792, 0.0608, 0.4102], ["N", "2a", 0.309, 0.2449, 0.588], ["N", "2a", 0.3742, 0.364, 0.8883], ["N", "2a", 0.3718, 0.6299, 0.885], ["N", "2a", 0.453, 0.7813, 0.1492], ["N", "2a", 0.4577, 0.2214, 0.1544]], "relaxed_in": "r²SCAN+rVV10", "starting_structure": "a measured one from the Crystallography Open Database"}, "ground_state": {"method": "r²SCAN+rVV10", "program": "dft", "energy_above_hull_meV_per_atom": 467, "magnetic_order": "none"}, "notes_on_the_results": {"notes": ["Every transition is moved up by 1.19 eV, which makes the least direct gap 4.77 eV, as in HSE06. That is also its band gap.", "The transition across r²SCAN+rVV10's least direct gap, at a point near k = (0.07, 0.44, −0.23), is weak: its Kane energy 2|p|²/m is 0.06 eV, as a mean over polarisations. That is summed over the 2 transitions within about 0.03 eV of the lowest. The first transition at that point whose mean Kane energy is 1 eV or more lies 0.84 eV higher.", "Some polarisation reaches 1 per μm at 4.77 eV, and at 5.11 eV all of them do, a spread of 0.34 eV. The first polarisation lies nearly perpendicular to the ab plane and the last nearly perpendicular to the bc plane, 87° apart.", "Up to 12 eV, the mean ε₂, smoothed by 0.1 eV, has peaks of 2.7 at 5.9 eV, 3.3 at 7.9 eV, 1.1 at 9.6 eV and 1.3 at 10.4 eV."]}, "run_times": {"this_property": ["HSE06 single point with band energies (40 atoms, 12 k-points, bands at 12 k-points): 37 s on 16 vCPUs (AMD EPYC).", "r²SCAN+rVV10 single point with independent-particle optics (40 atoms, 50 k-points, 175 bands, k·p interpolation between the k-points): 30 s on 16 vCPUs (AMD EPYC).", "r²SCAN+rVV10 single point with independent-particle optics (40 atoms, 50 k-points, 1 k-point for the optics, 60 empty bands): 27 s on 16 vCPUs (AMD EPYC).", "Together these used 25 vCPU-minutes."]}}